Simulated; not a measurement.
{"formula": "Ba2SrTe3", "space_group": "P-3m1", "property": "Bader charges", "method": {"name": "r²SCAN+rVV10, with Bader's analysis of the density", "program": "our DFT code", "known_error": "In our tests on over 100 crystals, our DFT code's and VASP's mean charges of an element differed by 0.01 e in the median, and by about 0.3 e at most, in perchlorates, where our DFT code's match a calculation with all the electrons."}, "notes": ["A Bader charge is not an oxidation state: in a salt it's usually smaller, and in an alloy it also counts how the atoms share the space.", "Our own script averages the atoms' charges, and gives any maximum of the density on a bond between two like atoms of a non-metal or metalloid to those atoms.", "The values leave out spin–orbit coupling.", "The remaining notes are on the crystal's structure and ground state.", "The gap in r²SCAN+rVV10 is typically 20 to 30% too narrow, by our tests.", "With spin–orbit coupling a gap in r²SCAN+rVV10 is usually too narrow, so it needn't be nearer the real one than the gap without."], "values": {"mean_charges_e": {"Ba": 1.41, "Sr": 1.5, "Te": -1.44}, "mean_basin_volumes_Å3": {"Ba": 29.4, "Sr": 21.2, "Te": 55.4}}, "structure": {"cell": {"a": 4.876, "c": 11.961}, "sites": [["Ba", "2d", "1/3", "2/3", 0.3277], ["Sr", "1a", 0, 0, 0], ["Te", "1b", 0, 0, 0.5], ["Te", "2d", "1/3", "2/3", 0.8446]], "relaxed_in": "r²SCAN+rVV10", "starting_structure": "a calculated one from the Open Quantum Materials Database"}, "ground_state": {"method": "r²SCAN+rVV10", "program": "our DFT code", "energy_above_hull_meV_per_atom": 6, "magnetic_order": "none"}, "run_times": {"this_property": ["Our DFT code, r²SCAN+rVV10 single point with Bader charges (6 atoms, 243 k-points): 17 s on 4 vCPUs (AMD EPYC)."]}}